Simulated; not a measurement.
{"formula": "La2RhZn2", "space_group": "C2/m", "property": "Bader charges", "method": {"name": "r²SCAN, with Bader's analysis of the density", "program": "our DFT code", "known_error": "In our tests on over 100 crystals, our DFT code's and VASP's mean charges of an element differed by 0.01 e in the median, and by about 0.3 e at most, in perchlorates, where our DFT code's match a calculation with all the electrons."}, "notes": ["Sites are numbered by element in the order of the structure's list, and are given only where an element's atoms differ by 0.05 e or more.", "A Bader charge is not an oxidation state: in a salt it's usually smaller, and in an alloy it also counts how the atoms share the space.", "Our own script averages the atoms' charges, and gives any maximum of the density on a bond between two like atoms of a non-metal or metalloid to those atoms.", "Electrons between the atoms, as in an electride, count as an atom's unless the density has a maximum there."], "structure": {"cell": {"a": 11.487, "b": 3.957, "c": 12.104, "beta": 117.52}, "sites": [["La", "4i", 0.0762, 0, 0.36], ["La", "4i", 0.2097, 0, 0.1215], ["Rh", "4i", 0.2747, 0, 0.6975], ["Zn", "4i", 0.3826, 0, 0.414], ["Zn", "4i", 0.4902, 0, 0.1127]], "relaxed_in": "r²SCAN", "starting_structure": "a calculated one from the Alexandria database"}, "values": {"mean_charges_e": {"La": 1.29, "Rh": -1.34, "Zn": -0.62}, "charges_of_unlike_sites_e": {"La1": 1.36, "La2": 1.21, "Zn1": -0.42, "Zn2": -0.82}, "mean_basin_volumes_Å3": {"La": 25.0, "Rh": 25.1, "Zn": 23.4}}, "ground_state": {"method": "r²SCAN", "program": "our DFT code", "energy_above_hull_meV_per_atom": 19, "magnetic_order": "none"}, "repeats": [{"of": "Bader's analysis", "report": ["The program critic2 divided VASP's r²SCAN density of our DFT code's structure among the atoms by Bader's method.", "Bader charges, in e, as each element's mean: La +1.28, Rh −1.34 and Zn −0.61.", "Where an element's atoms differ, their charges by site are: La1 +1.36, La2 +1.21, Zn1 −0.41 and Zn2 −0.81."]}], "run_times": {"this_property": ["Our DFT code, r²SCAN single point with Bader charges (10 atoms, 432 k-points): 24 s on 16 vCPUs (AMD EPYC)."]}}